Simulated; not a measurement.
{"formula": "LaScRhSi2", "space_group": "I-4m2", "property": "plasma frequency and Fermi velocity", "method": {"name": "r²SCAN", "program": "The DFT code and BoltzTraP2 26.3.1", "known_error": "In our tests on 28 metals, its plasma frequencies missed the measured ones by 13% in the median and were mostly too high, most of all in the magnets Fe and FeSn, at 1.7 and 2.6 times the measured."}, "notes": ["BoltzTraP2 interpolated the bands from 187 irreducible k-points. The sums over the Fermi surface are at 300 K, without spin–orbit coupling. The plasma frequency is Drude's, unscreened. All electrons are taken to have one mean free path λ, which isn't calculated. Correlations that make electrons heavier are left out."], "structure": {"cell": {"a": 4.199, "c": 11.108}, "sites": [["La", "2a", 0, 0, 0], ["Sc", "2c", 0, 0.5, 0.25], ["Rh", "2d", 0, 0.5, 0.75], ["Si", "4e", 0, 0, 0.3904]], "relaxed_in": "r²SCAN", "starting_structure": "a calculated one from the Alexandria database"}, "values": {"plasma_frequency_eV": 3.01, "rms_fermi_velocity_1e5_m_per_s": 3.47, "resistivity_times_mean_free_path_1e-16_ohm_m2": 20.5, "lowest_plasma_frequency_eV": 2.62, "highest_plasma_frequency_eV": 3.19, "resistivity_times_mean_free_path_along_best_axis_1e-16_ohm_m2": 19.4, "resistivity_times_mean_free_path_along_worst_axis_1e-16_ohm_m2": 23.0}, "ground_state": {"method": "r²SCAN", "program": "dft", "energy_above_hull_meV_per_atom": 72, "magnetic_order": "none"}, "notes_on_the_results": {"notes": ["The plasma frequency is 3.19 eV in the ab plane and 2.62 along c, with a root mean square of 3.01. On their own k-mesh, these sums have 0.57 states per eV and atom at the Fermi level.", "The resistivity times λ is 19.4 × 10⁻¹⁶ Ω m² in the ab plane and 23.0 along c, with a harmonic mean of 20.5."]}, "run_times": {"this_property": ["r²SCAN single point with band energies, 3 runs (5 atoms, 512 k-points): from 13 s (bands at 89 k-points) to 21 s (bands at 320 k-points) on 4 vCPUs (AMD EPYC), summing to 48 s.", "BoltzTraP2, band interpolation and Boltzmann transport, 2 runs (5 atoms, 2 bands): 2 s (89 irreducible k-points) and 2 s (187 irreducible k-points) on 4 vCPUs (Intel Xeon).", "Together these used 3.5 vCPU-minutes."]}}